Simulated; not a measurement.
{"formula": "FeF3", "space_group": "R-3c", "property": "magnetic ordering temperature, exchange couplings and magnons", "method": {"name": "r²SCAN+U (U = 2.5 eV on Fe) fit to collinear orders' energies, with a classical Monte Carlo", "program": "The DFT code and UppASD 6.0.2", "known_error": "On oxides and fluorides with a U it was mostly too low, and came within a quarter of the measured ordering temperature for 7 of 9 in our first test but only 1 of 11 in a second, where it gave 0.1 to 2 times the measured one, and it was far too high for a ferromagnetic iodide."}, "notes": ["The couplings are from the energies of collinear orders, with the relaxed crystal held. 15 runs were made, in cells of up to 32 atoms. The k-meshes have 24 to 108 points.", "The magnons are from linear spin-wave theory without anisotropy.", "The Curie–Weiss temperature is much rougher than an ordering temperature, and can have the wrong sign where couplings compete.", "A coupling's neighbours are the number of such pairs that an atom of its first site has, on average.", "With the same couplings, quantum spins S would have mean-field and Curie–Weiss temperatures (S + 1)/S times as large as these classical ones.", "With a U the couplings and magnons may still be too strong. Classical spins order too low, which can hide that in the temperature.", "The remaining notes are on the crystal's structure and ground state.", "In our tests on five chlorides and bromides, the gap in r²SCAN with a U was up to 1.5 eV too narrow. We have tested no fluoride, whose gap may be several eV too narrow.", "r²SCAN+U can choose the wrong magnetic order, or give one to a crystal that really has none."], "values": {"neel_temperature_K": 376, "mean_field_temperature_K": 531, "curie_weiss_temperature_K": -566, "model_keeps_the_order": true, "magnon_bandwidth_meV": 55, "fastest_magnon_speed_km_per_s": 18, "mean_spins_with_what_they_induce_μB": {"Fe": 5.0}, "chief_couplings": [{"pair": "Fe–Fe", "distance_Å": 3.72, "neighbours": 6, "spins": "opposed", "J_meV": -23.6}, {"pair": "Fe–Fe", "distance_Å": 5.15, "neighbours": 6, "spins": "parallel", "J_meV": -0.17}, {"pair": "Fe–Fe", "distance_Å": 5.37, "neighbours": 6, "spins": "parallel", "J_meV": -0.3}, {"pair": "Fe–Fe", "distance_Å": 7.44, "neighbours": 6, "spins": "parallel", "J_meV": -0.28}]}, "measured": ["The measured magnetic order is antiferromagnetic, slightly canted (quoted by Napijalo et al., 1976).", "The measured Néel temperature is 364.8 K, by magnetic susceptibility, on a powder (Napijalo et al., 1976).", "A real order can be non-collinear, or repeat over a longer distance than any of the few arrangements that are calculated.", "Measured: Curie-Weiss temperature -610 K (crystalline).", "Measured: Curie-Weiss temperature -600 K (rhombohedral, approximate).", "Measured: Néel temperature 365 K (α, rhombohedral).", "Measured: Néel temperature 365 K (weak ferromagnet).", "Measured: Néel temperature 363 K (crystalline, canted antiferromagnet)."], "structure": {"cell": {"a": 5.147, "c": 13.417}, "sites": [["Fe", "6b", 0, 0, 0], ["F", "18e", 0.3977, 0, 0.25]], "relaxed_in": "r²SCAN+U (U = 2.5 eV on Fe)", "starting_structure": "a measured one from the Crystallography Open Database"}, "ground_state": {"method": "r²SCAN+U", "program": "dft", "energy_above_hull_meV_per_atom": 0, "magnetic_order": "antiferromagnetic"}, "notes_on_the_results": {"notes": ["They are fitted to E = −Σ J e·e over pairs of unit vectors, so a positive J favours parallel spins. There are 6 couplings, out to 7.4 Å, which take in those of longer bonds. Of the couplings, 2 are too small to tell from none, and taken as none. The fit misses the energies by 0.06 meV per spin, where those energies span 140 meV per spin.", "All of one atom's couplings add up to: Fe +137 meV. In such a sum each counts as positive where it favours this order. In the model, parallel spins lie 142 meV per spin above this order, with the structure held.", "In the model this order is stable against every small turn, so no spiral, canting or other order lies lower."]}, "run_times": {"this_property": ["r²SCAN+U single point, 9 runs (spin-polarised): from 5 s (8 atoms, 108 k-points) to 16 s (16 atoms, 64 k-points) on 4 vCPUs (AMD EPYC), summing to 90 s.", "r²SCAN+U single point, 6 runs (32 atoms, 24 k-points, spin-polarised): 8 to 37 s each on 16 vCPUs, summing to 2.0 min.", "UppASD, classical Heisenberg Monte Carlo temperature scan with the model's ground state and spin waves (2 spins and 24 couplings per cell, supercells of some thousands of spins): 23 s on 16 vCPUs (AMD EPYC).", "Together these used 45 vCPU-minutes."]}}